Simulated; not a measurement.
{"series": "Core levels of the compounds M(NMe2)4, as free molecules", "what_changes": "the central atom M", "about": "These values are gathered from the members' own records, and the series may have further members that aren't given here. A pair of members is compared in the methods that have both. The methods disagree on it if two put it in opposite orders, each by more than any stated margin, and it's otherwise too close to tell if one is within that margin. Signs are counted likewise. A percentage is null where the mean size is within the margin. Agreement between methods doesn't show that they're right.", "quantities": [{"quantity": "C 1s binding energy from the vacuum level, in eV", "methods_and_checks": ["Plane-wave PAW DFT in VASP 6.6.1, as the difference of total energies with and without a core hole, corrected on a surface for the hole's periodic images. Each functional takes the same structure, which r²SCAN+rVV10 in our DFT code relaxed, mostly from a learned potential's proposal. Each element's binding energies are tied to one measured line, so the functionals' agreement on their size shows little, and it's their changes between members that test them. The runs have a frozen core, and on our test molecules r²SCAN's 2p shifts of Al, Si, P and S were on average 6 to 7% larger than all-electron PySCF's, by up to 0.6 eV, and some metals' were off by as large a share or more. A small shift whose initial- and final-state parts nearly cancel can be off by a larger one. A member with unlike atoms of an element gives the sort that its note names. Unless the quantity names an element, that atom can be of another element from one member to the next, as the one that binds comes first. Outside metals each face has its own zero, its vacuum level, so a change of binding energy between faces includes that of their potentials, and spectra wouldn't show it as it stands. Members can differ in their site and coverage, and their own records have the known errors."], "members": [{"member": "Si(NMe2)4", "note": "1s of C bonded to 3 H and N", "r²SCAN": 290.99, "HSE06": 291.0, "RPBE": 290.91, "PBEsol": 290.97}, {"member": "Ti(NMe2)4", "note": "1s of C bonded to 3 H and N", "r²SCAN": 290.77, "HSE06": 290.8, "RPBE": 290.7, "PBEsol": 290.75}, {"member": "Ge(NMe2)4", "note": "1s of C bonded to 3 H and N", "r²SCAN": 290.98, "HSE06": 290.99, "RPBE": 290.9, "PBEsol": 290.96}, {"member": "Zr(NMe2)4", "note": "1s of C bonded to 3 H and N; its sort is unchecked against measurements", "r²SCAN": 290.82, "HSE06": 290.84, "RPBE": 290.74, "PBEsol": 290.79}, {"member": "Mo(NMe2)4", "note": "1s of C bonded to 3 H and N; its sort is unchecked against measurements", "r²SCAN": 290.57, "HSE06": 290.63, "RPBE": 290.49, "PBEsol": 290.54}, {"member": "Sn(NMe2)4", "note": "1s of C bonded to 3 H and N", "r²SCAN": 290.97, "HSE06": 290.98, "RPBE": 290.89, "PBEsol": 290.94}, {"member": "Hf(NMe2)4", "note": "1s of C bonded to 3 H and N; its sort is unchecked against measurements", "r²SCAN": 290.85, "HSE06": 290.88, "RPBE": 290.78, "PBEsol": 290.83}], "agreement": {"margin": 0.1, "all methods": {"on_each_member's_sign": {"agree": 7, "disagree": 0}, "on_each_pair's_order": {"agree": 14, "disagree": 0, "too_close_to_tell": 7}}, "HSE06 against r²SCAN": {"on_each_member's_sign": {"agree": 7, "disagree": 0}, "on_each_pair's_order": {"agree": 14, "disagree": 0, "too_close_to_tell": 7}, "mean_difference": 0.0243, "mean_absolute_difference_as_percent_of_the_mean_size": 0.0, "mean_absolute_difference_in_changes_between_members_as_percent_of_their_mean_size": 11.5}, "RPBE against r²SCAN": {"on_each_member's_sign": {"agree": 7, "disagree": 0}, "on_each_pair's_order": {"agree": 15, "disagree": 0, "too_close_to_tell": 6}, "mean_difference": -0.0771, "mean_absolute_difference_as_percent_of_the_mean_size": 0.0, "mean_absolute_difference_in_changes_between_members_as_percent_of_their_mean_size": 2.7}, "PBEsol against r²SCAN": {"on_each_member's_sign": {"agree": 7, "disagree": 0}, "on_each_pair's_order": {"agree": 15, "disagree": 0, "too_close_to_tell": 6}, "mean_difference": -0.0243, "mean_absolute_difference_as_percent_of_the_mean_size": 0.0, "mean_absolute_difference_in_changes_between_members_as_percent_of_their_mean_size": 3.3}}}, {"quantity": "N 1s binding energy from the vacuum level, in eV", "methods_and_checks": ["Plane-wave PAW DFT in VASP 6.6.1, as the difference of total energies with and without a core hole, corrected on a surface for the hole's periodic images. Each functional takes the same structure, which r²SCAN+rVV10 in our DFT code relaxed, mostly from a learned potential's proposal. Each element's binding energies are tied to one measured line, so the functionals' agreement on their size shows little, and it's their changes between members that test them. The runs have a frozen core, and on our test molecules r²SCAN's 2p shifts of Al, Si, P and S were on average 6 to 7% larger than all-electron PySCF's, by up to 0.6 eV, and some metals' were off by as large a share or more. A small shift whose initial- and final-state parts nearly cancel can be off by a larger one. A member with unlike atoms of an element gives the sort that its note names. Unless the quantity names an element, that atom can be of another element from one member to the next, as the one that binds comes first. Outside metals each face has its own zero, its vacuum level, so a change of binding energy between faces includes that of their potentials, and spectra wouldn't show it as it stands. Members can differ in their site and coverage, and their own records have the known errors."], "members": [{"member": "Si(NMe2)4", "note": "1s of N bonded to 2 C and Si", "r²SCAN": 403.56, "HSE06": 403.59, "RPBE": 403.51, "PBEsol": 403.72}, {"member": "Ti(NMe2)4", "note": "1s of N bonded to 2 C and Ti", "r²SCAN": 402.84, "HSE06": 402.9, "RPBE": 402.77, "PBEsol": 403.0}, {"member": "Ge(NMe2)4", "note": "1s of N bonded to 2 C and Ge", "r²SCAN": 403.62, "HSE06": 403.65, "RPBE": 403.57, "PBEsol": 403.79}, {"member": "Zr(NMe2)4", "note": "1s of N bonded to 2 C and Zr; its sort is unchecked against measurements", "r²SCAN": 402.84, "HSE06": 402.87, "RPBE": 402.79, "PBEsol": 403.01}, {"member": "Mo(NMe2)4", "note": "1s of N bonded to 2 C and Mo; its sort is unchecked against measurements", "r²SCAN": 403.07, "HSE06": 403.14, "RPBE": 403.03, "PBEsol": 403.26}, {"member": "Sn(NMe2)4", "note": "1s of N bonded to 2 C and Sn", "r²SCAN": 403.38, "HSE06": 403.44, "RPBE": 403.32, "PBEsol": 403.55}, {"member": "Hf(NMe2)4", "note": "1s of N bonded to 2 C and Hf; its sort is unchecked against measurements", "r²SCAN": 402.96, "HSE06": 403.0, "RPBE": 402.9, "PBEsol": 403.13}], "agreement": {"margin": 0.1, "all methods": {"on_each_member's_sign": {"agree": 7, "disagree": 0}, "on_each_pair's_order": {"agree": 18, "disagree": 0, "too_close_to_tell": 3}}, "HSE06 against r²SCAN": {"on_each_member's_sign": {"agree": 7, "disagree": 0}, "on_each_pair's_order": {"agree": 18, "disagree": 0, "too_close_to_tell": 3}, "mean_difference": 0.0457, "mean_absolute_difference_as_percent_of_the_mean_size": 0.0, "mean_absolute_difference_in_changes_between_members_as_percent_of_their_mean_size": 5.0}, "RPBE against r²SCAN": {"on_each_member's_sign": {"agree": 7, "disagree": 0}, "on_each_pair's_order": {"agree": 19, "disagree": 0, "too_close_to_tell": 2}, "mean_difference": -0.0543, "mean_absolute_difference_as_percent_of_the_mean_size": 0.0, "mean_absolute_difference_in_changes_between_members_as_percent_of_their_mean_size": 2.9}, "PBEsol against r²SCAN": {"on_each_member's_sign": {"agree": 7, "disagree": 0}, "on_each_pair's_order": {"agree": 19, "disagree": 0, "too_close_to_tell": 2}, "mean_difference": 0.17, "mean_absolute_difference_as_percent_of_the_mean_size": 0.0, "mean_absolute_difference_in_changes_between_members_as_percent_of_their_mean_size": 2.6}}}]}